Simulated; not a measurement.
{"formula": "K3SbSe4", "space_group": "R3c", "property": "band gap", "method": {"name": "HSE06, without phonons or spin–orbit coupling, but for the values that name the coupling", "program": "dft", "known_error": "In our tests on 150 semiconductors to which it gave 1 to 4 eV, HSE06 missed the measured gap by 0.3 eV on average, and was up to about 1 eV too narrow in ionic ones."}, "notes": ["The change that spin–orbit coupling makes to the gap is from HSE06 made self-consistent with it.", "In our tests on 16 gaps under 4 eV, HSE06 with the coupling was 0.2 eV narrower than measured on average, and it can be 1 eV narrower in an ionic crystal."], "values": {"band_gap_eV": 2.39, "gap_type": "direct", "valence_top_at": "Γ", "conduction_bottom_at": "Γ", "least_direct_gap_eV": 2.39, "band_gap_with_spin_orbit_eV": 2.33, "least_direct_gap_with_spin_orbit_eV": 2.33}, "structure": {"cell": {"a": 11.426, "c": 13.335}, "sites": [["K", "18b", 0.0058, 0.4723, 0], ["Sb", "6a", 0, 0, 0.0069], ["Se", "6a", 0, 0, 0.3202], ["Se", "18b", 0.0951, 0.5296, 0.735]], "relaxed_in": "r²SCAN+rVV10", "starting_structure": "a measured one from the Crystallography Open Database"}, "ground_state": {"method": "r²SCAN+rVV10", "program": "dft", "energy_above_hull_meV_per_atom": 0, "band_gap_eV": 1.76, "band_gap_with_spin_orbit_eV": 1.71, "magnetic_order": "none"}, "run_times": {"this_property": ["HSE06 single point with band energies (16 atoms, 3×3×3 k-mesh, bands at 3 k-points): 38 s on 16 vCPUs (AMD EPYC 9R45).", "HSE06 single point (16 atoms, 3×3×3 k-mesh): 22 s on 16 vCPUs (AMD EPYC).", "HSE06+SOC single point (16 atoms, 3×3×3 k-mesh): 3.4 min on 32 vCPUs (Intel Xeon).", "Together these used 2.1 vCPU-hours."]}}